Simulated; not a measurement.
{"series": "BN in alternating (ABA) stacking", "what_changes": "the number of layers", "about": "These values are gathered from the members' own records, and the series may have further members that aren't given here. A pair of members is compared in the methods that have both. The methods disagree on it if two put it in opposite orders, each by more than any stated margin, and it's otherwise too close to tell if one is within that margin. Signs are counted likewise. A percentage is null where the mean size is within the margin. Agreement between methods doesn't show that they're right.", "quantities": [{"quantity": "the potential's step, in mV", "methods_and_checks": ["Plane-wave PAW DFT in VASP, for free-standing layers with static nuclei, each in its method's own structure. Any values in HSE06 or the RPA are instead single points on the r²SCAN+rVV10 structures. Each layer's type of structure is assumed, and it may never have been made in that form. A stacking's letters are its planes' sites from the bottom, with capitals for the anions and a space between layers. A step is the electrostatic potential in the vacuum above less that below. r²SCAN+rVV10's steps are 10% off measured ones in bilayers and 20% in thicker stacks, for BN and dichalcogenides. It puts MoS₂'s above those of WS₂, MoSe₂ and WSe₂, where the one study of all four puts it lowest. Binding energies and gaps weren't checked against measurements. "], "members": [{"member": "3 layers, as Ab Bc Ab", "r²SCAN+rVV10": 0.0, "LDA": 0.0, "HSE06-D3(BJ)": 0.0}, {"member": "3 layers, as Ab Ca Ab", "r²SCAN+rVV10": 0.0, "LDA": 0.0, "HSE06-D3(BJ)": 0.0}, {"member": "4 layers, as Ab Bc Ab Bc", "r²SCAN+rVV10": 115.9, "LDA": 151.6, "HSE06-D3(BJ)": 109.6}, {"member": "5 layers, as Ab Bc Ab Bc Ab", "r²SCAN+rVV10": 0.0, "LDA": 0.0, "HSE06-D3(BJ)": 0.0}, {"member": "5 layers, as Ab Ca Ab Ca Ab", "r²SCAN+rVV10": 0.0, "LDA": 0.0, "HSE06-D3(BJ)": 0.0}, {"member": "6 layers, as Ab Bc Ab Bc Ab Bc", "r²SCAN+rVV10": 116.4, "LDA": 151.3, "HSE06-D3(BJ)": 110.1}], "agreement": {"margin": 2.0, "all methods": {"on_each_member's_sign": {"agree": 2, "disagree": 0, "too_close_to_tell": 4}, "on_each_pair's_order": {"agree": 8, "disagree": 0, "too_close_to_tell": 7}}, "LDA against r²SCAN+rVV10": {"on_each_member's_sign": {"agree": 2, "disagree": 0, "too_close_to_tell": 4}, "on_each_pair's_order": {"agree": 8, "disagree": 0, "too_close_to_tell": 7}, "mean_difference": 11.8, "mean_absolute_difference_as_percent_of_the_mean_size": 30.4, "mean_absolute_difference_in_changes_between_members_as_percent_of_their_mean_size": 30.5}, "HSE06-D3(BJ) against r²SCAN+rVV10": {"on_each_member's_sign": {"agree": 2, "disagree": 0, "too_close_to_tell": 4}, "on_each_pair's_order": {"agree": 8, "disagree": 0, "too_close_to_tell": 7}, "mean_difference": -2.1, "mean_absolute_difference_as_percent_of_the_mean_size": 5.4, "mean_absolute_difference_in_changes_between_members_as_percent_of_their_mean_size": 5.4}}}, {"quantity": "the binding energy per interface, in meV/Å²"}, {"quantity": "the gap, in eV", "methods_and_checks": ["Plane-wave PAW DFT in VASP, for free-standing layers with static nuclei, each in its method's own structure. Any values in HSE06 or the RPA are instead single points on the r²SCAN+rVV10 structures. Each layer's type of structure is assumed, and it may never have been made in that form. A stacking's letters are its planes' sites from the bottom, with capitals for the anions and a space between layers. A step is the electrostatic potential in the vacuum above less that below. r²SCAN+rVV10's steps are 10% off measured ones in bilayers and 20% in thicker stacks, for BN and dichalcogenides. It puts MoS₂'s above those of WS₂, MoSe₂ and WSe₂, where the one study of all four puts it lowest. Binding energies and gaps weren't checked against measurements. "], "members": [{"member": "3 layers, as Ab Bc Ab", "r²SCAN+rVV10": 4.978, "LDA": 4.226, "HSE06": 5.712}, {"member": "3 layers, as Ab Ca Ab", "r²SCAN+rVV10": 5.028, "LDA": 4.277, "HSE06": 5.754}, {"member": "4 layers, as Ab Bc Ab Bc", "r²SCAN+rVV10": 4.941, "LDA": 4.2, "HSE06": 5.678}, {"member": "5 layers, as Ab Bc Ab Bc Ab", "r²SCAN+rVV10": 4.918, "LDA": 4.185, "HSE06": 5.658}, {"member": "5 layers, as Ab Ca Ab Ca Ab", "r²SCAN+rVV10": 4.958, "LDA": 4.227, "HSE06": 5.697}, {"member": "6 layers, as Ab Bc Ab Bc Ab Bc", "r²SCAN+rVV10": 4.909, "LDA": 4.18, "HSE06": 5.65}], "agreement": {"margin": 0.01, "all methods": {"on_each_member's_sign": {"agree": 6, "disagree": 0}, "on_each_pair's_order": {"agree": 13, "disagree": 0, "too_close_to_tell": 2}}, "LDA against r²SCAN+rVV10": {"on_each_member's_sign": {"agree": 6, "disagree": 0}, "on_each_pair's_order": {"agree": 13, "disagree": 0, "too_close_to_tell": 2}, "mean_difference": -0.739, "mean_absolute_difference_as_percent_of_the_mean_size": 14.9, "mean_absolute_difference_in_changes_between_members_as_percent_of_their_mean_size": 23.1}, "HSE06 against r²SCAN+rVV10": {"on_each_member's_sign": {"agree": 6, "disagree": 0}, "on_each_pair's_order": {"agree": 14, "disagree": 0, "too_close_to_tell": 1}, "mean_difference": 0.736, "mean_absolute_difference_as_percent_of_the_mean_size": 14.9, "mean_absolute_difference_in_changes_between_members_as_percent_of_their_mean_size": 12.0}}}]}